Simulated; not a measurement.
{"formula": "RbInH4", "space_group": "I4_1/a", "property": "band gap", "method": {"name": "HSE06, without phonons or spin–orbit coupling, but for the values that name the coupling", "program": "dft", "known_error": "In our tests on crystals other than halides to which it gave 4 to 6 eV, HSE06 missed 14 measured band gaps by 0.4 eV on average, nearly always too narrow, and 28 edges of absorption by as much, either way."}, "notes": ["HSE06's band edges were sought on its k-mesh, at points where the ground state's bands lie at or near their edges, and where its own levels pointed to a narrower gap. So a place that symmetry doesn't fix is usually taken from those bands, and is only rough.", "Coordinates of k are in the reciprocal axes of the conventional cell."], "structure": {"origin_choice": 2, "cell": {"a": 5.656, "c": 13.952}, "sites": [["Rb", "4a", 0, 0.25, 0.125], ["In", "4b", 0, 0.25, 0.625], ["H", "16f", 0.0636, -0.0014, 0.6959]], "relaxed_in": "r²SCAN", "starting_structure": "a calculated one, made by putting other elements into a structure from the Materials Project or the Crystallography Open Database and relaxing it with the learned potential PET-OMat"}, "values": {"band_gap_eV": 5.14, "gap_type": "indirect", "valence_top_at": "near k = (0.25, 0.2, 0)", "conduction_bottom_at": "Γ", "least_direct_gap_eV": 5.47, "least_direct_gap_at": "near k = (0.11, 0.02, 0)", "band_gap_with_spin_orbit_eV": 5.14}, "ground_state": {"method": "r²SCAN", "program": "dft", "energy_above_hull_meV_per_atom": 33, "band_gap_eV": 4.55, "magnetic_order": "none"}, "notes_on_the_results": {"notes": ["Spin–orbit coupling doesn't change the gap in r²SCAN on this structure, and so is taken not to change HSE06's."]}, "run_times": {"this_property": ["HSE06 single point with band energies (12 atoms, 32 k-points, bands at 6 k-points): 16 s on 16 vCPUs (Intel Xeon).", "r²SCAN+SOC single point with band energies (12 atoms, 4×4×4 k-mesh, with a search for the band edges over many further k-points): 8 s on 16 vCPUs (Intel Xeon).", "Together these used 6.4 vCPU-minutes.", "Of these, the runs added for a study of the band edges with spin–orbit coupling (methods run: r²SCAN+SOC) used 2.1 vCPU-minutes.", "A calculation may also rest on runs that weren't added for it."]}}